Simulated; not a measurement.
{"fragment": "OH", "formula": "HO", "covered_by": "O*, 22 in the cell, or 20.5 a nm²", "face": "RuAl(100)", "about": "Part of a network of reactions for the thermal atomic layer deposition of RuAl on itself. The slab was cut from the crystal at rev-vdW-DF2's lattice (a = 2.993 Å), and is 8.8 Å thick, with its lowest 57% of atoms held and Al outermost. In rev-vdW-DF2 it had the lowest surface energy of 8 endings of 5 low-index faces that aren't polar, each in its smallest cell, at chemical potentials midway between those of the film's equilibria with its two neighbouring solids. In rev-vdW-DF2's tests of this slab with Cl, CO and an adatom, a finer k-mesh than the energies' moved an energy of adsorption by up to 0.02 eV (0.9%), a wider cell (where the site was the same) by 0.02 eV (0.9%), and more held layers by 0.02 eV (1.2%), where the percentages are of those energies' mean size.", "method": "Plane-wave PAW DFT in our DFT code. rev-vdW-DF2 made the structures and vibrations, from starts that learned potentials proposed, and r²SCAN+rVV10, optB88-vdW and RPBE are single points on those structures. optB88-vdW is close kin to rev-vdW-DF2, so their agreement shows little. RPBE has no dispersion, so it binds large fragments too weakly, to the slab and to each other. A star marks what is adsorbed. Energies are electronic, with no zero-point energy unless they say so. PET-MAD ran with D3 dispersion. The slab is Al48Ru36, with its lowest 48 atoms held, in a cell of 1.07 nm² by 25 Å, with a dipole correction. Its k-mesh is 2×2 shifted for structures and 3×3 for energies, which are extrapolated from a Gaussian smearing of 0.2 eV. Each energy had a search for lower electronic states. rev-vdW-DF2's also tested for a magnet, and the other methods have spin only where it found one. In a bond or a structure the slab's atoms are marked (s) and the layer's (l), and z is from the slab's highest atom under the layer alone. Atoms count as bonded within 1.22 times the sum of their covalent radii plus 0.1 Å, and hollows of different stacking aren't told apart. Wavenumbers are with the slab held still, so by the reduced mass the stretch of a bond to one of its atoms is too low, by up to about half where that atom is much the lighter. The layer is held still too, so the stretch of a heavy atom's bond to one of its light atoms can be several times too low. The layer's copies are spectators, and whatever the equation names is added to them. Every structure has that same count, which stay whole on the slab but are arranged anew, and its energy is taken against the layer alone, as its own search arranged it, which needn't be the lowest way. What is added can squeeze the spectators into the rest of a small cell, which can cost more than on a wide face at this coverage. Only a metal atom that is added, bare or in a complex, may bond to spectators, and not if one of its ligands is their like. Any other bond to one counts as another species, and so as another step. Whether such a layer would form, or last at a process's temperature, isn't tested here.", "the_layer_alone_in_rev-vdW-DF2": {"copies_by_their_bonds": {"O to 2 Al and 2 Ru": 10, "O to 2 Al": 8, "O to 3 Al": 3, "O to 3 Al and 1 Ru": 1}, "copies_under_a_slab_atom": 10, "it_rebuilds_the_face": "It moves atoms of the slab by up to about 1.5 Å."}, "known_errors": ["Against 9 binding energies of H, O and small molecules on Ru, Rh and Ir, derived from measurements, the mean absolute error was 0.33 eV (29% of the mean size) in rev-vdW-DF2, 0.49 (43%) in r²SCAN+rVV10, 0.33 (29%) in optB88-vdW and 0.29 (25%) in RPBE. In rev-vdW-DF2, all of them were too strong. RPBE's error is mostly that of NH₃ and two alkanes, which it binds too weakly or not at all. In rev-vdW-DF2, 7 differences between them of over 0.2 eV (0.61 on average) were 25% off, and 100% had the right sign. So rev-vdW-DF2 missed our pass mark (0.2 eV and 25%, with differences under 50% off and 85% right in sign). Trends between faces are barely tested. No measured case had a halogen, a precursor or a large ligand, or was on Mo or a compound.", "That check is of clean faces. Among spectators only two values were checked, water's binding among O on Ru and CO's barrier to burning among O on Rh (with 0.44 of a layer, against the measured 0.5), and the mean absolute error was 0.18 eV (20% of the mean size) in rev-vdW-DF2, 0.33 (37%) in r²SCAN+rVV10, 0.18 (21%) in optB88-vdW and 0.27 (30%) in RPBE. These are too few for a pass.", "A lower arrangement may exist. A fragment that is no step's reactant has seldom had such a start.", "Of 161 random states and tops on covered faces, a search twice as long from another seed found one lower by over 0.1 eV for 29 (18%), by 1.12 eV at most, and only a higher one for 25. It found one for 1 of the 2 that had none.", "In 14 random cases with no spin in the narrower cells, VASP's r²SCAN+rVV10 gave the saddles' heights over their two ends within 0.008 eV of this program's on average (1.0% of their mean size), and 0.04 eV at worst."], "search": "The learned potential PET-MAD relaxed 56 starts, and then 32 changes to the lowest. Some were set aside, as it bonded to a spectator (13 starts); two spectators came within bonding distance (11 starts); one of the slab's atoms left its site (4 starts). Another learned potential relaxed the lowest again. DFT relaxed 3 of the proposed structures.", "reaction": "H2O(g) → OH* + 0.5 H2(g)", "its_energy_eV": {"covered": {"rev-vdW-DF2": -2.55, "r²SCAN+rVV10": -3.08, "optB88-vdW": -2.74, "RPBE": -1.82, "range": "1.26 eV, 49% of their mean size (0.53 eV without RPBE)", "signs": "agree"}, "clean": {"rev-vdW-DF2": -1.37, "r²SCAN+rVV10": -1.34, "optB88-vdW": -1.47, "RPBE": -1.06}}, "rise_from_the_clean_face_eV": {"rev-vdW-DF2": -1.19, "r²SCAN+rVV10": -1.73, "optB88-vdW": -1.27, "RPBE": -0.75, "range": "0.98 eV, 79% of their mean size (0.54 eV without RPBE)", "signs": "agree"}, "in_rev-vdW-DF2": {"bonded": "O to 2 Al", "bonded_on_the_clean_face": "O to 2 Al", "bonds_to_the_slab_Å": {"O1–Al(s)": [1.78, 1.78]}, "own_bonds_Å": {"O1–H2": 1.07}, "bader_charge_e": -0.9, "bader_charges_e": {"O1": -1.52, "H2": 0.62}, "work_function_eV": {"the_layer_alone": 6.69, "with_it": 6.73}, "wavenumbers_cm-1": "287 472 658 948 1406 2045", "to_the_nearest_spectators_Å": ["H2–O(l) 1.46", "O1–O(l) 2.75", "O1–O(l) 2.78"], "structure_Å": "O1 0.00 0.00 0.65; H2 0.90 -0.53 0.88; Al(s) 0.64 1.43 -0.20; Al(s) -0.99 -1.19 -0.22; O(l) 2.19 -1.18 0.64; O(l) 0.30 -1.91 -1.29; O(l) 1.91 0.63 -1.27"}, "doubts": ["Some of these results are doubtful; see the notes after them."], "notes_on_the_results": {"doubts": ["OH*, with the layer, moves an atom of the slab by about 1.39 Å, so it doesn't simply lie on the face as that was cut.", "In rev-vdW-DF2 2 of 3 starts of OH* didn't stay as they were. The lowest of those moved an atom of the surface by 2.1 Å, 0.47 eV below the given state, which may be short-lived."]}, "run_times": ["a search for a fragment's layers with the learned potential PET-MAD (109 atoms): 3,048 s on 16 vCPUs (AMD EPYC).", "anneals by molecular dynamics, and relaxations with a learned potential, and not DFT (106 atoms): 99 s on one shared H100.", "relaxations with a learned potential, and not DFT, 2 runs (106 to 108 atoms): 2 s each on one shared H100.", "rev-vdW-DF2 relaxation of a slab in our DFT code, 8 runs (106 to 108 atoms): 50 to 205 s each on 16 vCPUs (AMD EPYC, Intel Xeon).", "rev-vdW-DF2 single point on a slab in our DFT code, with a search for lower electronic states, 3 runs (106 to 108 atoms): 62 to 313 s each on 16 vCPUs (AMD EPYC, Intel Xeon).", "a search for a fragment's poses with the learned potential PET-MAD (86 atoms): 77 s on 16 vCPUs (AMD EPYC).", "a search for a fragment's poses among spectators with the learned potential PET-MAD (108 atoms): 660 s on 16 vCPUs (Intel Xeon).", "r²SCAN+rVV10 single point on a slab in our DFT code, with a search for lower electronic states, 2 runs (106 to 108 atoms): 94 to 273 s each on 16 vCPUs (AMD EPYC, Intel Xeon).", "optB88-vdW single point on a slab in our DFT code, with a search for lower electronic states, 2 runs (106 to 108 atoms): 42 to 55 s each on 16 vCPUs (AMD EPYC).", "RPBE single point on a slab in our DFT code, with a search for lower electronic states, 2 runs (106 to 108 atoms): 35 to 39 s each on 16 vCPUs (AMD EPYC).", "rev-vdW-DF2 force constants of an adsorbate by finite differences in our DFT code (108 atoms): 395 s on 16 vCPUs (Intel Xeon)."]}